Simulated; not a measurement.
{"formula": "Sc4Zr9Zn11", "space_group": "Cmmm", "property": "orbital make-up of the electronic states", "method": {"name": "r²SCAN, with Löwdin's projections of the states", "program": "our DFT code", "known_error": "In our tests on 61 crystals, our DFT code and VASP agreed within 0.05 eV on a centre and 1 point on a share nine times in ten, but another choice of orbitals often changes a share by 10 to 60% of itself, and typically moves a centre by 0.1 eV, or by 0.3 for an early metal's d and 0.7 for a metal's p."}, "notes": ["Our DFT code projects the states on free atoms' orbitals, made orthogonal by Löwdin's method, and our own script averages over energy, so counts and shares are approximate.", "A shell's centre is the mean energy of the middle 80% of its filled states, over all its element's atoms, and its marks are the means around their 10% and 90% points. Its count includes its share of the bonds, so a formally empty shell has one too.", "In our tests against measurement (in arXiv:1505.05245 and arXiv:2007.11150), r²SCAN put the d states of Zn and Cd 1.6 to 3.2 eV too high.", "Energies are from the Fermi level, and states are counted down to −17 eV. A shell may have gaps between its marks, so its centre is a mean and needn't be a level. Weight in a distant band can pull a mark far out, and the centre too.", "Densities of states are of both spins, and are converged to about 5%, except beside narrow peaks and in dips. Those at the Fermi level are averaged over about 0.1 eV, so beside a steep edge they take in its tail.", "The rest of the states lies in shells that aren't named, such as most elements' outer s, or in no orbital, as between the atoms. Most metals' empty p shells aren't projected on, so their neighbours' counts and shares take in part of that weight.", "The d shell of Sc is wide enough to take in part of the neighbours' states, so its weight in the filled states and at the Fermi level can be too high.", "The remaining notes are on the crystal's structure and ground state.", "r²SCAN can give a metal moments that are too large, or that the real one lacks, and can choose the wrong order."], "caution": "The crystal's structure or ground state is in some doubt; see the notes after the results.", "values": {"filled_shells": {"Sc 3d": {"electrons_per_atom": 2.1, "centre_eV": -1.38, "lower_mark_eV": -4.1, "upper_mark_eV": -0.3}, "Zr 4d": {"electrons_per_atom": 3.5, "centre_eV": -1.56, "lower_mark_eV": -4.7, "upper_mark_eV": -0.3}, "Zn 3d": {"electrons_per_atom": 9.9, "centre_eV": -7.19, "lower_mark_eV": -7.4, "upper_mark_eV": -6.9}}, "states_at_the_fermi_level_per_eV_per_atom": 0.57, "mean_states_per_eV_per_atom_in_ranges_from_the_fermi_level": {"−1.5 to 0 eV": 0.82, "−0.3 to 0 eV": 0.66, "0 to 0.3 eV": 0.5, "0 to 1.5 eV": 0.71}, "shares_at_the_fermi_level_percent": {"Zr 4d": 61, "Sc 3d": 21, "Zn 3d": 1, "the rest": 17}, "states_at_the_fermi_level_per_eV_per_atom_of_its_element": {"Sc 3d": 0.73, "Zr 4d": 0.93, "Zn 3d": 0.012}}, "structure": {"cell": {"a": 14.211, "b": 20.51, "c": 3.105}, "sites": [["Sc", "8p", 0.1653, 0.0849, 0], ["Zr", "2a", 0, 0, 0], ["Zr", "8p", 0.112, 0.4079, 0], ["Zr", "8p", 0.1159, 0.2337, 0], ["Zn", "2c", 0.5, 0, 0.5], ["Zn", "4h", 0.2854, 0, 0.5], ["Zn", "4j", 0, 0.1298, 0.5], ["Zn", "4j", 0, 0.3186, 0.5], ["Zn", "8q", 0.2306, 0.3192, 0.5]], "relaxed_in": "r²SCAN", "starting_structure": "a calculated one from the Alexandria database"}, "ground_state": {"method": "r²SCAN", "program": "our DFT code", "energy_above_hull_meV_per_atom": 82, "magnetic_order": "antiferromagnetic"}, "notes_on_the_results": {"notes": ["Within 1.5 eV of the Fermi level the density of states, per eV and atom and averaged over about 0.1 eV, is highest (1.09) at −0.50 eV. It stays above half of that from −2.12 to +0.03 eV, which reaches beyond those 1.5 eV. Within 1.5 eV of the Fermi level it is lowest (0.48) at +0.15 eV.", "The remaining notes are on the crystal's structure and ground state.", "A non-collinear magnetic order, of which none was calculated, is likely to be lower.", "In its magnetic order, a distortion shifts atoms by up to 0.01 Å, which is averaged out in the structure that is given."]}, "run_times": {"this_property": ["Our DFT code, r²SCAN single point with density of states (96 atoms, 3×3×3 k-mesh, 6×6×6 k-mesh for the density of states, spin-polarised): 1.8 h on 16 vCPUs (Intel Xeon)."]}}